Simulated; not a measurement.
{"formula": "ZnFeGe2O6", "space_group": "C2/c", "property": "relaxed structure and formation energy", "method": {"name": "r²SCAN+U (U = 2.5 eV on Fe)", "program": "dft", "known_error": "On oxides and halides with a U in our tests, it missed measured formation enthalpies by 0.03 eV per atom and volumes by 1% on average. Its competing phases and elements may have used any of our builds. Put on one zero, their energies agreed within 0.13 meV per atom in nine of ten, but about one magnetic run in fifty ended in another state."}, "notes": ["The hull is built from a list of measured and predicted phases of these elements, in the same method. Most of those were relaxed by a learned potential and then loosely by DFT, which in a few left the potential's cell as it was.", "The energies of the metals with a U, and of O₂, F₂ and Cl₂, each have a shift that is fitted to measured formation enthalpies.", "A label such as O1 counts that element's sites, in the structure's order.", "The formation energy is relative to hcp Zn, Fe's fitted energy, diamond Ge and O₂'s fitted energy.", "Our list of phases has no other structure of this formula, so none was compared.", "Its gap is called direct or indirect in the zone of the magnetic cell, which is twice as large as the crystal's primitive cell and folds its bands.", "In our tests on oxides, the gap in r²SCAN with a U missed measured ones by 0.5 eV on average, and was about as often too wide as too narrow.", "r²SCAN+U can choose the wrong magnetic order, or give one to a crystal that really has none."], "caution": "Some of these results are doubtful; see the notes after them.", "structure": {"cell": {"a": 9.756, "b": 9.132, "c": 5.19, "beta": 101.58}, "sites": [["Zn", "4e", 0, 0.2321, 0.25], ["Fe", "4e", 0, 0.592, 0.25], ["Ge", "8f", 0.1986, 0.0927, 0.7786], ["O", "8f", 0.1143, 0.2405, 0.6119], ["O", "8f", 0.119, 0.4081, 0.1428], ["O", "8f", 0.1412, 0.067, 0.0838]], "relaxed_in": "r²SCAN+U (U = 2.5 eV on Fe)", "before_relaxation": {"source": "a calculated one from the Materials Project", "space_group": "C2/c", "cell": {"a": 10.043, "b": 9.419, "c": 5.391, "beta": 106.05}, "sites": [["Zn", "4e", 0, 0.2499, 0.25], ["Fe", "4e", 0, 0.5973, 0.25], ["Ge", "8f", 0.1993, 0.0889, 0.7548], ["O", "8f", 0.1148, 0.2427, 0.6092], ["O", "8f", 0.1169, 0.4135, 0.1467], ["O", "8f", 0.1424, 0.0585, 0.0389]]}}, "values": {"formation_energy_eV_per_atom": -1.794, "energy_above_hull_meV_per_atom": 26, "band_gap_eV": 0.91, "gap_is_direct": true, "least_direct_gap_eV": 0.91, "density_g_per_cm3": 5.32, "volume_Å3_per_atom": 11.32, "magnetic_order": "antiferromagnetic", "kind_of_order_is_decided_in_this_method": true, "net_moment_μB_per_formula_unit": 0.0, "dimensions_of_bonding": 3, "is_polar": false, "nearest_neighbours_Å": {"Ge–O": 1.72, "Zn–O": 1.98, "Fe–O": 2.1}, "neighbours": {"Zn": "6 O (2 at 1.98, 2 at 2.12 and 2 at 2.32 Å) [ZnO₆ octahedron, uneven bonds, angles 81 to 99°]", "Fe": "6 O (2 at 2.10, 2 at 2.13 and 2 at 2.18 Å) [FeO₆ octahedron, angles 79 to 97°]", "Ge": "4 O (1 at 1.72, 1 at 1.74 and 2 at 1.80 Å) [GeO₄ tetrahedron, angles 106 to 119°]", "O1": "1 Ge at 1.72 Å, 1 Zn at 1.98 Å and 1 Fe at 2.10 Å", "O2": "1 Ge at 1.74 Å, 1 Zn at 2.12 Å and 2 Fe at 2.13 and 2.18 Å", "O3": "2 Ge at 1.80 Å (119° apart) and 1 Zn at 2.32 Å"}, "shortest_distances_of_other_pairs_Å": {"Zn–Fe": 3.05, "Fe–Fe": 3.09, "Ge–Ge": 3.1, "Zn–Ge": 3.28, "Fe–Ge": 3.42}, "lowest_mixture_of_other_formulas": [{"formula": "Fe2GeO4", "space_group": "Fd-3m", "share_of_atoms": 0.35, "formation_energy_eV_per_atom": -1.718, "structure_is_from": "the Materials Project"}, {"formula": "Zn2GeO4", "space_group": "P4_122", "share_of_atoms": 0.35, "formation_energy_eV_per_atom": -1.838, "structure_is_from": "Alexandria"}, {"formula": "GeO2", "space_group": "P4_2/mnm", "share_of_atoms": 0.3, "formation_energy_eV_per_atom": -1.917, "structure_is_from": "the Materials Project"}], "energy_above_that_mixture_meV_per_atom": 26}, "notes_on_the_results": {"notes": ["DFT reaches this structure both by itself and after a learned potential has taken the relaxation's first steps. No distortion of lower symmetry was looked for, except any that an order of spins or orbitals brings, so the crystal may be unstable against one.", "Through its 6 O, Zn shares edges with 3 Fe, and corners with 8 Ge. Through its 6 O, Fe shares edges with 3 Zn and 2 Fe, and corners with 6 Ge. Through its 4 O, Ge shares corners with 4 Zn, 3 Fe and 2 Ge (Ge–O–Ge 119°).", "The Zn₂GeO₄ in the mixture lies 8 meV per atom below a measured form, which is in space group R-3 (COD 9014631).", "Occupations of the d shells' natural orbitals, out of 1 for each spin, with U = 2.5 eV on Fe: Fe, majority 1.00 × 3, 0.99 × 2 and minority 0.98, 0.10 × 2, 0.03 × 2.", "The electrons with a U may settle in several states, and this is the lowest that a search found in this cell."]}, "run_times": {"relaxation_and_ground_state": ["r²SCAN+U single point, 8 runs: from 14 s (20 atoms, 90 k-points, light settings) to 84 s (20 atoms, 192 k-points, spin-polarised) on 4 vCPUs, summing to 5.2 min.", "r²SCAN+U single point, 18 runs (spin-polarised): from 6 s (20 atoms, 40 k-points) to 41 s (20 atoms, 192 k-points) on 16 vCPUs, summing to 6.7 min.", "r²SCAN+U search for the lowest filling of the orbitals, 3 runs (spin-polarised, light settings): from 29 s (40 atoms, 6 k-points) to 51 s (20 atoms, 12 k-points) on 4 vCPUs (Intel Xeon), summing to 2.1 min.", "r²SCAN+U relaxation, 2 runs (20 atoms, 40 k-points, spin-polarised): 31 s (8 steps) and 44 s (10 steps) on 4 vCPUs (Intel Xeon 6975P-C).", "r²SCAN+U relaxation, 2 runs (20 atoms, spin-polarised, 2 steps): 8 s (48 k-points) and 17 s (90 k-points) on 16 vCPUs (AMD EPYC).", "r²SCAN+U single point with band energies, 2 runs (40 atoms, 96 k-points, spin-polarised): 26 s (bands at 21 k-points) and 1.8 min (bands at 124 k-points) on 16 vCPUs (AMD EPYC).", "Together these used 3.1 vCPU-hours."]}}